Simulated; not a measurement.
{"formula": "BiAuF6", "space_group": "P4_12_12", "property": "spin–orbit splittings at the band edges", "method": {"name": "r²SCAN with spin–orbit coupling", "program": "dft", "known_error": "In our tests on 11 semiconductors with no atom heavier than tellurium, r²SCAN's split-off energies were typically 5% under the measured ones (in Carrier and Wei, arXiv:cond-mat/0403409), while its gaps are usually too narrow, and its spin splittings have had only one test against measurement (Sakano et al., arXiv:1205.3005)."}, "notes": ["The bands, and so the gap, were made self-consistent with spin–orbit coupling, with no atom moved.", "Coordinates of k are in the reciprocal axes of the conventional cell.", "The remaining notes are on the crystal's structure and ground state.", "In our tests on compounds of Rh, Ir, Pd, Pt or Au with oxygen or a halogen, the gap in r²SCAN was typically 30 to 50% narrower than HSE06's, which may itself be too wide."], "caution": "The crystal's structure or ground state is in some doubt; see the notes after the results.", "structure": {"cell": {"a": 5.905, "c": 29.665}, "sites": [["Bi", "8b", 0.1043, 0.3874, 0.2705], ["Au", "8b", 0.0126, 0.7488, 0.6389], ["F", "4a", 0.1063, 0.1063, 0], ["F", "4a", 0.7248, 0.7248, 0], ["F", "8b", 0.0504, 0.5093, 0.1007], ["F", "8b", 0.0736, 0.0163, 0.6744], ["F", "8b", 0.0967, 0.8806, 0.9142], ["F", "8b", 0.0965, 0.2967, 0.7558], ["F", "8b", 0.0977, 0.4193, 0.1909]], "relaxed_in": "r²SCAN", "starting_structure": "a guess, made by putting other elements into another crystal's structure, and relaxing or resizing it with learned potentials"}, "values": {"r²SCAN_gap_without_the_coupling_eV": 1.88, "r²SCAN_gap_with_the_coupling_eV": 1.89, "valence_top_at": "Γ", "conduction_bottom_at": "near k = (0, 0, 0.33)", "valence_spin_splitting_meV": 0, "valence_spin_splitting_coefficient_α_eV_Å": 0.11, "conduction_spin_splitting_meV": 7, "conduction_spin_splitting_coefficient_α_eV_Å": 0.1}, "ground_state": {"method": "r²SCAN", "program": "dft", "energy_above_hull_meV_per_atom": 0, "magnetic_order": "none"}, "notes_on_the_results": {"notes": ["Without the coupling, neither edge is a threefold level that lies clear of the other bands, so no split-off energy is given.", "Spins at the valence edge: the band's two branches lie within 1 meV of each other. Near Γ they part by 2αk, with a linear coefficient α of 0.11 eV Å across [0 0 1] and under 0.05 along it. The spins point towards the point or away from it, in a radial pattern. Their component along any one axis makes up at most 47% of their squared length, with each direction of k weighted by its splitting squared. Rashba's pattern makes up 0% of the spins' squared length, with the same weights.", "Spins at the conduction edge: the band's two branches lie 7.3 meV apart. The edge lies 0.035 Å⁻¹ from Z, where time reversal makes them meet, and 2.0 meV lower than the band there. Near Z they part by 2αk, with a linear coefficient α of 0.10 eV Å along [0 0 1] and next to nothing across it. The spins keep mostly to one axis, along [0 0 1]. Their component along it makes up 100% of their squared length, with each direction of k weighted by its splitting squared. Rashba's pattern makes up 0% of the spins' squared length, with the same weights.", "The remaining notes are on the crystal's structure and ground state.", "The crystal's relaxation moved far from the starting structure."]}, "run_times": {"this_property": ["r²SCAN+SOC single point with band energies (64 atoms, 16 k-points, with a search for the band edges over many further k-points): 14 min on 16 vCPUs (Intel Xeon)."]}}